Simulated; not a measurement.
{"formula": "Li2CdPb", "space_group": "Fm-3m", "property": "relaxed structure and formation energy", "method": {"name": "r²SCAN", "program": "our DFT code", "known_error": "On alloys and other crystals with few anions or none in our tests, it missed measured formation enthalpies by 0.05 eV per atom and volumes by 1.5% on average. Its competing phases and elements may have used one too. Put on one zero, their energies agreed within 0.13 meV per atom in nine of ten, but about one magnetic run in fifty ended in another state."}, "notes": ["A learned potential took the relaxation's first steps, and DFT finished it. No distortion of lower symmetry was looked for, except any that an order of spins or orbitals brings, so the crystal may be unstable against one.", "The values with spin–orbit coupling rest on a further run, with no atom moved. All the others leave it out. In our tests on six compounds, our DFT code and VASP differed by 0.01 eV per atom on average in the coupling's effect on the formation energy.", "The hull is built from a list of measured and predicted phases of these elements, in the same method. Most of those were relaxed by a learned potential and then loosely by DFT, which in a few left the potential's cell as it was.", "Without spin–orbit coupling, which lowers free atoms of Tl, Pb, Bi and Po, the cohesive energy is too high.", "The states at the Fermi level are averaged over about 0.1 eV.", "The formation energy is relative to bcc Li, hcp Cd and fcc Pb."], "values": {"formation_energy_eV_per_atom": -0.3, "energy_above_hull_meV_per_atom": 11, "cohesive_energy_eV_per_atom": 2.06, "band_gap_eV": 0.0, "states_at_fermi_level_per_eV_per_atom": 0.3, "unenhanced_sommerfeld_coefficient_mJ_per_K2_per_mol_of_atoms": 0.72, "density_g_per_cm3": 7.05, "volume_Å3_per_atom": 19.63, "magnetic_order": "none", "formation_energy_with_spin_orbit_eV_per_atom": -0.322, "band_gap_with_spin_orbit_eV": 0.0, "states_at_fermi_level_with_spin_orbit_per_eV_per_atom": 0.23, "dimensions_of_bonding": 3, "is_polar": false, "nearest_neighbours_Å": {"Li–Cd": 2.94, "Li–Pb": 2.94}, "neighbours": {"Li": "4 Cd at 2.94 Å, 4 Pb at 2.94 Å and 6 Li at 3.40 Å", "Cd": "8 Li at 2.94 Å and 6 Pb at 3.40 Å", "Pb": "8 Li at 2.94 Å and 6 Cd at 3.40 Å"}, "lowest_mixture_of_other_formulas": [{"formula": "Li3CdPb", "space_group": "Cmcm", "share_of_atoms": 0.5, "formation_energy_eV_per_atom": -0.356, "structure_is_by_analogy": true}, {"formula": "LiPb", "space_group": "Pm-3m", "share_of_atoms": 0.3, "formation_energy_eV_per_atom": -0.319, "structure_is_from": "the Materials Project"}, {"formula": "LiCd3", "space_group": "P6_3/mmc", "share_of_atoms": 0.2, "formation_energy_eV_per_atom": -0.188, "structure_is_from": "the Materials Project"}], "energy_above_that_mixture_meV_per_atom": 11}, "measured": ["Measured: volume 18.71 Å³/atom (diffraction)."], "structure": {"cell": {"a": 6.798}, "sites": [["Li", "8c", 0.25, 0.25, 0.25], ["Cd", "4a", 0, 0, 0], ["Pb", "4b", 0.5, 0.5, 0.5]], "relaxed_in": "r²SCAN", "before_relaxation": {"source": "a calculated one from the Materials Project", "space_group": "Fm-3m", "cell": {"a": 6.791}, "sites": [["Li", "8c", 0.25, 0.25, 0.25], ["Cd", "4a", 0, 0, 0], ["Pb", "4b", 0.5, 0.5, 0.5]]}}, "notes_on_the_results": {"notes": ["Another structure of this formula, one from the Materials Project in space group F-43m, is level with the crystal, and its volume is about 7% larger.", "The relaxed crystal is itself among the listed phases, one from the Materials Project, and the Materials Project or the COD lists a sample in its space group.", "No lower state came from starting with parallel or opposed spins. The first, coarse run had moments, which died in the relaxation."]}, "run_times": {"relaxation_and_ground_state": ["Our DFT code, r²SCAN single point, 7 runs: from 4 s (4 atoms, 432 k-points, light settings) to 9 s (8 atoms, 256 k-points, spin-polarised, light settings) on 4 vCPUs (AMD EPYC), summing to 44 s.", "Our DFT code, r²SCAN relaxation, 3 runs (4 atoms, 4 steps): from 9 s (8×8×8 k-mesh, spin-polarised) to 13 s (14×14×14 k-mesh) on 4 vCPUs (AMD EPYC), summing to 31 s.", "Our DFT code, r²SCAN single point with band energies (4 atoms, 8×8×8 k-mesh, bands at 108 k-points): 7 s on 4 vCPUs (AMD EPYC).", "Our DFT code, r²SCAN single point with density of states (4 atoms, 12×12×12 k-mesh): 9 s on 4 vCPUs (AMD EPYC).", "Our DFT code, r²SCAN+SOC single point with density of states (4 atoms, 12×12×12 k-mesh): 17 s on 16 vCPUs (Intel Xeon).", "Together these used 11 vCPU-minutes."]}}